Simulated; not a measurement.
{"formula": "C22H26N4O4", "space_group": "P-1", "property": "relaxed structure and formation energy", "method": {"name": "r²SCAN+rVV10", "program": "dft", "known_error": "On molecular and organic crystals with hydrogen in our tests, none with a Hubbard U, it put 14 formation energies 0.1 eV per atom below their measured enthalpies, and made volumes 5% too small, on average. Its competing phases and elements may have used any of our builds. Put on one zero, their energies agreed within 0.13 meV per atom in nine of ten, but about one magnetic run in fifty ended in another state."}, "notes": ["The hull is built from a list of measured and predicted phases of these elements, in the same method. Most of those were relaxed by a learned potential and then loosely by DFT, which in a few left the potential's cell as it was.", "The formation energy leaves out zero-point energy, which matters with so much hydrogen.", "The cohesive energy is relative to free atoms, and not to free molecules.", "An organic compound can lie far above the hull and still keep, since its bonds change only over high barriers.", "The groups are judged by their atoms' distances, and leave out bonds to metals.", "A label such as C1 counts that element's sites, in the structure's order.", "The formation energy is relative to graphite, H₂ molecules, O₂ molecules and N₂ molecules.", "Our list of phases has no other structure of this formula, so none was compared.", "In a crystal of molecules, the gap in r²SCAN+rVV10 was typically 35 to 45% narrower than by G₀W₀ in our tests."], "values": {"formation_energy_eV_per_atom": -0.215, "energy_above_hull_meV_per_atom": 156, "cohesive_energy_eV_per_atom": 4.87, "band_gap_eV": 4.37, "gap_is_direct": false, "least_direct_gap_eV": 4.46, "density_g_per_cm3": 1.4, "volume_Å3_per_atom": 8.7, "magnetic_order": "none", "covalent_groups_of_non_metals_per_formula_unit": {"C14H14N4": 1, "C8H12O4": 1}, "dimensions_of_bonding": 0, "is_polar": false, "nearest_neighbours_Å": {"H–O": 1.04, "C–H": 1.08, "C–O": 1.22, "C–N": 1.32, "C–C": 1.37}, "neighbours": {"C1 and C4": "1 H at 1.08 to 1.09 Å and 2 C at 1.39 Å (C–C–C 120 to 121°)", "C2": "3 C (2 at 1.39 and 1 at 1.50 Å)", "C3": "1 H at 1.08 Å and 2 N at 1.32 and 1.35 Å (N–C–N 111°)", "C5": "2 H at 1.09 Å (108° apart), 1 N at 1.46 Å and 1 C at 1.50 Å (N–C–C 113°)", "C6 and C9": "1 H at 1.08 Å, 1 C at 1.37 Å and 1 N at 1.37 Å (C–C–N 106 to 110°)", "C7 and C8": "2 H at 1.09 to 1.10 Å (107° apart) and 2 C at 1.52 to 1.54 Å (C–C–C 112°)", "C10": "2 O at 1.22 and 1.32 Å (123° apart) and 1 C at 1.52 Å", "C11": "1 H at 1.10 Å and 3 C (2 at 1.52 and 1 at 1.54 Å)", "H1, H2, H3, H4, H5, H6, H8, H9, H10, H11, H12 and H13": "1 C at 1.08 to 1.10 Å", "H7": "1 O at 1.04 Å, facing 1 N at 1.57 Å (O–H···N 172°)", "O1": "1 H at 1.04 Å and 1 C at 1.32 Å", "O2": "1 C at 1.22 Å", "N1": "3 C (1 at 1.35, 1 at 1.37 and 1 at 1.46 Å)", "N2": "2 C at 1.32 and 1.37 Å (106° apart)"}, "lowest_mixture_of_other_formulas": [{"formula": "NH3·H2O", "space_group": "Pbca", "share_of_atoms": 0.5, "formation_energy_eV_per_atom": -0.675}, {"formula": "C", "share_of_atoms": 0.366}, {"formula": "CH4", "space_group": "I-43m", "share_of_atoms": 0.134, "formation_energy_eV_per_atom": -0.258, "structure_is_from": "the Materials Project"}], "energy_above_that_mixture_meV_per_atom": 156}, "structure": {"cell": {"a": 7.275, "b": 7.93, "c": 9.275, "alpha": 92.73, "beta": 107.23, "gamma": 105.62}, "sites": [["C", "2i", 0.0433, 0.3546, 0.4452], ["C", "2i", 0.0342, 0.5387, 0.6562], ["C", "2i", 0.0435, 0.2218, 0.0323], ["C", "2i", 0.0773, 0.3925, 0.6003], ["C", "2i", 0.0791, 0.5834, 0.8245], ["C", "2i", 0.2816, 0.4458, 0.1868], ["C", "2i", 0.3244, 0.052, 0.5081], ["C", "2i", 0.3365, 0.9839, 0.3559], ["C", "2i", 0.3638, 0.3519, 0.1094], ["C", "2i", 0.4307, 0.0559, 0.789], ["C", "2i", 0.4459, 0.9782, 0.642], ["H", "2i", 0.0732, 0.2395, 0.4012], ["H", "2i", 0.1066, 0.8637, 0.0271], ["H", "2i", 0.1009, 0.4694, 0.8812], ["H", "2i", 0.1355, 0.3069, 0.6782], ["H", "2i", 0.1675, 0.0177, 0.5053], ["H", "2i", 0.2166, 0.6932, 0.8738], ["H", "2i", 0.2396, 0.0891, 0.8873], ["H", "2i", 0.2532, 0.0434, 0.2645], ["H", "2i", 0.263, 0.8408, 0.3301], ["H", "2i", 0.3466, 0.5636, 0.269], ["H", "2i", 0.3833, 0.1971, 0.5281], ["H", "2i", 0.3745, 0.8347, 0.6268], ["H", "2i", 0.5185, 0.3764, 0.1141], ["O", "2i", 0.2437, 0.0166, 0.7923], ["O", "2i", 0.4247, 0.8492, 0.1084], ["N", "2i", 0.0779, 0.3611, 0.1365], ["N", "2i", 0.214, 0.2124, 0.0134]], "relaxed_in": "r²SCAN+rVV10", "before_relaxation": {"source": "a measured one from the Crystallography Open Database", "space_group": "P-1", "cell": {"a": 7.375, "b": 8.391, "c": 9.373, "alpha": 93.88, "beta": 107.12, "gamma": 103.96}, "sites": [["C", "2i", 0.0296, 0.356, 0.4439], ["C", "2i", 0.0369, 0.5407, 0.6548], ["C", "2i", 0.0396, 0.225, 0.0367], ["C", "2i", 0.0655, 0.3954, 0.5972], ["C", "2i", 0.0836, 0.586, 0.8231], ["C", "2i", 0.2678, 0.435, 0.1809], ["C", "2i", 0.326, 0.0535, 0.504], ["C", "2i", 0.3404, 0.9774, 0.356], ["C", "2i", 0.3469, 0.3439, 0.1056], ["C", "2i", 0.4279, 0.0711, 0.7838], ["C", "2i", 0.4446, 0.9894, 0.6397], ["H", "2i", 0.049, 0.254, 0.409], ["H", "2i", 0.083, 0.853, 0.009], ["H", "2i", 0.099, 0.493, 0.866], ["H", "2i", 0.106, 0.323, 0.659], ["H", "2i", 0.196, 0.031, 0.507], ["H", "2i", 0.212, 0.678, 0.87], ["H", "2i", 0.2435, 0.0942, 0.8771], ["H", "2i", 0.267, 0.021, 0.278], ["H", "2i", 0.28, 0.851, 0.339], ["H", "2i", 0.321, 0.533, 0.246], ["H", "2i", 0.382, 0.179, 0.512], ["H", "2i", 0.39, 0.869, 0.634], ["H", "2i", 0.469, 0.366, 0.109], ["O", "2i", 0.2467, 0.0272, 0.79], ["O", "2i", 0.4374, 0.833, 0.12], ["N", "2i", 0.0713, 0.3577, 0.1368], ["N", "2i", 0.2036, 0.211, 0.0143]]}}, "measured": ["Measured at an unlisted temperature: a = 7.375 Å, b = 8.391 Å, c = 9.373 Å, α = 93.88°, β = 107.12° and γ = 103.96° (Journal of Molecular Structure, 2011; COD 1512984). The relaxed volume is 8.4% smaller. In the measured cell, the relaxed fractional coordinates put every atom but H within 0.21 Å of its measured place, and every H within 0.35 Å. A measured place of H is often rough, above all where it was found with X-rays, which hardly see H and put it too near the atom that it is bonded to."], "notes_on_the_results": {"notes": ["DFT reaches this structure both by itself and after a learned potential has taken the relaxation's first steps. No distortion of lower symmetry was looked for, except any that an order of spins or orbitals brings, so the crystal may be unstable against one.", "Its volume ends 8% smaller than in the measured structure from which it began. The calculation leaves out thermal and zero-point expansion.", "The strongest bonds, judged by their lengths, form separate C₁₄H₁₄N₄ and C₈H₁₂O₄ groups, and the shortest contact between those is H–N at 1.57 Å. Between atoms other than H it is O–N at 2.61 Å.", "No moments survive from a start with parallel spins.", "The band gap is indirect, from the zone-boundary point k = (0.5, −0.5, 0) to the zone-boundary point k = (0.5, 0, −0.5). The least direct gap lies at a point near k = (−0.49, 0.38, 0.3). Here k is in the reciprocal axes of the conventional cell."]}, "run_times": {"relaxation_and_ground_state": ["The learned potential PET-MAD, first guess at the structure, which DFT may not use (56 atoms): 45 s on 4 vCPUs (AMD EPYC).", "r²SCAN+rVV10 single point, 2 runs (56 atoms, 18 k-points, spin-polarised): 13 to 15 s each on 16 vCPUs (AMD EPYC).", "r²SCAN+rVV10 relaxation, 5 runs (56 atoms): from 10 s (18 k-points, 2 steps) to 36 s (18 k-points, 16 steps) on 16 vCPUs (AMD EPYC), summing to 1.7 min.", "r²SCAN+rVV10 single point with band energies, 3 runs (56 atoms, 18 k-points): from 13 s (bands at 30 k-points) to 19 s (bands at 115 k-points) on 16 vCPUs (AMD EPYC), summing to 49 s.", "Together these used 51 vCPU-minutes."]}}